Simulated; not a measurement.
{"formula": "C16H14N2O10", "space_group": "P-1", "property": "band gap", "method": {"name": "HSE06, without phonons or spin–orbit coupling, but for the values that name the coupling", "program": "dft", "known_error": ""}, "notes": ["HSE06's band edges were sought on its k-mesh, at points where the ground state's bands lie at or near their edges, and where its own levels pointed to a narrower gap. So a place that symmetry doesn't fix is usually taken from those bands, and is only rough.", "Coordinates of k are in the reciprocal axes of the conventional cell."], "values": {"band_gap_eV": 2.91, "gap_type": "indirect", "valence_top_at": "near k = (0.5, 0.17, 0)", "conduction_bottom_at": "zone-boundary point k = (0, 0.5, 0)", "least_direct_gap_eV": 2.94, "least_direct_gap_at": "zone-boundary point k = (0, 0.5, 0)", "band_gap_with_spin_orbit_eV": 2.91}, "structure": {"cell": {"a": 5.668, "b": 5.853, "c": 12.637, "alpha": 85.06, "beta": 83.34, "gamma": 68.71}, "sites": [["C", "2i", -0.0071, 0.1679, 0.2107], ["C", "2i", 0.0291, 0.2825, 0.3902], ["C", "2i", 0.0677, 0.1493, 0.1016], ["C", "2i", 0.0822, 0.2997, 0.2718], ["C", "2i", 0.2316, 0.2653, 0.0523], ["C", "2i", 0.2408, 0.4218, 0.2226], ["C", "2i", 0.3141, 0.4013, 0.1133], ["C", "2i", 0.316, 0.5874, 0.2828], ["H", "2i", 0.1329, 0.9248, 0.753], ["H", "2i", 0.2266, 0.6684, 0.4957], ["H", "2i", 0.2446, 0.1714, 0.6012], ["H", "2i", 0.2884, 0.2491, 0.9675], ["H", "2i", 0.4356, 0.4986, 0.0779], ["H", "2i", 0.4429, 0.2492, 0.7155], ["H", "2i", 0.5135, -0.022, 0.6144], ["O", "2i", 0.2014, 0.1963, 0.4489], ["O", "2i", 0.2128, 0.648, 0.5752], ["O", "2i", 0.1967, 0.6701, 0.3675], ["O", "2i", 0.363, 0.0907, 0.6544], ["O", "2i", 0.4929, 0.357, 0.7635], ["N", "2i", 0.033, -0.0072, 0.9508]], "relaxed_in": "r²SCAN+rVV10", "starting_structure": "a measured one from the Crystallography Open Database"}, "ground_state": {"method": "r²SCAN+rVV10", "program": "dft", "energy_above_hull_meV_per_atom": 206, "band_gap_eV": 1.75, "magnetic_order": "none"}, "notes_on_the_results": {"notes": ["Spin–orbit coupling doesn't change the gap in r²SCAN on this structure, and so is taken not to change HSE06's.", "The remaining notes are on the crystal's structure and ground state.", "Its volume ends 10% smaller and its cell's b ends 10% shorter than in the measured structure from which it began. The calculation leaves out thermal and zero-point expansion."]}, "run_times": {"this_property": ["HSE06 single point with band energies (42 atoms, 24 k-points, bands at 4 k-points): 25 s on 16 vCPUs (AMD EPYC).", "r²SCAN single point, 2 runs (42 atoms): 5 s (24 k-points) and 15 s (120 k-points) on 16 vCPUs (AMD EPYC).", "r²SCAN single point with band energies, 3 runs (42 atoms, 24 k-points): from 8 s (bands at 30 k-points) to 14 s (bands at 107 k-points) on 16 vCPUs (AMD EPYC), summing to 34 s.", "r²SCAN+SOC single point with band energies (42 atoms, 24 k-points, with a search for the band edges over many further k-points): 25 s on 16 vCPUs (AMD EPYC).", "Together these used 28 vCPU-minutes.", "Of these, the runs added for a study of the band edges with spin–orbit coupling (methods run: r²SCAN, r²SCAN+SOC) used 21 vCPU-minutes.", "A calculation may also rest on runs that weren't added for it."]}}